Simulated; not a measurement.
{"formula": "C7H4BClF3KO", "space_group": "P2_1/c", "property": "Bader charges", "method": {"name": "r²SCAN+rVV10, with Bader's analysis of the density", "program": "our DFT code", "known_error": "In our tests on over 100 crystals, our DFT code's and VASP's mean charges of an element differed by 0.01 e in the median, and by about 0.3 e at most, in perchlorates, where our DFT code's match a calculation with all the electrons."}, "notes": ["Sites are numbered by element in the order of the structure's list, and are given only where an element's atoms differ by 0.05 e or more.", "A Bader charge is not an oxidation state: in a salt it's usually smaller, and in an alloy it also counts how the atoms share the space.", "Our own script averages the atoms' charges, and gives any maximum of the density on a bond between two like atoms of a non-metal or metalloid to those atoms.", "The remaining notes are on the crystal's structure and ground state.", "The gap in r²SCAN+rVV10 is typically 20 to 30% too narrow, by our tests."], "values": {"mean_charges_e": {"K": 0.91, "H": 0.08, "B": 2.37, "C": 0.06, "O": -1.19, "Cl": -0.24, "F": -0.86}, "charges_of_unlike_sites_e": {"H1": 0.05, "H2": 0.1, "H3": 0.09, "H4": 0.09, "C1": 0.43, "C2": -0.03, "C3": -0.03, "C4": 0.03, "C5": -0.03, "C6": 0.03, "C7": 0.01}, "mean_basin_volumes_Å3": {"K": 17.9, "H": 6.6, "B": 1.4, "C": 11.0, "O": 18.5, "Cl": 31.4, "F": 14.6}}, "structure": {"cell": {"a": 17.894, "b": 6.761, "c": 7.215, "beta": 91.38}, "sites": [["K", "4e", 0.0675, 0.1152, 0.3581], ["H", "4e", 0.1937, 0.1809, 0.7345], ["H", "4e", 0.3042, 0.105, 0.2372], ["H", "4e", 0.3255, 0.6981, 0.9477], ["H", "4e", 0.4382, 0.5864, 0.4492], ["B", "4e", 0.1019, 0.5943, 0.3718], ["C", "4e", 0.1837, 0.6999, 0.3555], ["C", "4e", 0.2466, 0.1215, 0.7844], ["C", "4e", 0.2516, 0.575, 0.344], ["C", "4e", 0.309, 0.2573, 0.2821], ["C", "4e", 0.3215, 0.6499, 0.4003], ["C", "4e", 0.3772, 0.1656, 0.8432], ["C", "4e", 0.3844, 0.5303, 0.4013], ["O", "4e", 0.1897, 0.6185, 0.8665], ["Cl", "4e", 0.4544, 0.1793, 0.3522], ["F", "4e", 0.045, 0.7343, 0.4037], ["F", "4e", 0.0789, 0.0138, 0.71], ["F", "4e", 0.103, 0.043, 1.02]], "relaxed_in": "r²SCAN+rVV10", "starting_structure": "a measured one from the Crystallography Open Database"}, "ground_state": {"method": "r²SCAN+rVV10", "program": "our DFT code", "energy_above_hull_meV_per_atom": 260, "magnetic_order": "none"}, "run_times": {"this_property": ["Our DFT code, r²SCAN+rVV10 single point with Bader charges (72 atoms, 50 k-points): 48 s on 16 vCPUs (AMD EPYC)."]}}